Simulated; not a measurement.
{"formula": "Mg13Co", "space_group": "C2/m", "property": "surface energy and work function", "of": {"face": "(1 0 0)", "termination": "Mg, with 2 Mg at 0.55 Å beneath it as cut"}, "method": {"name": "r²SCAN on a slab", "program": "dft", "known_error": "In our r²SCAN tests on four faces of Fe and Ni, work functions were 0.25 to 1.0 eV too low, and Fe's mean surface energy matched measurement; other magnets' are untested."}, "notes": ["The slab was started in the crystal's magnetic order, and no other was tried at the face.", "The surface stress is rough: in our test on one face of a metal, it went from 0.8 to 1.9 N/m with the mesh and the thickness.", "The moments are sizes, for each element's outermost atoms, however deep those lie. Each is within a sphere whose radius is about 0.4 of its atom's shortest bond, so a change in that bond at the face changes the value by that alone.", "The cut breaks 40.8 Mg–Mg (2.92 to 3.44 Å) bonds per nm², for the two new faces together.", "The slab is bare and stoichiometric. A learned potential (PET-OMat) chose its cut and starting positions, from which r²SCAN relaxed it. A reconstruction may have been missed, and no other thickness was tried.", "The remaining notes are on the crystal's structure and ground state.", "r²SCAN puts the magnetic metals Cr, Fe and Co too low in energy beside many of their compounds, so one that has been made can seem unstable, most of all where that element is among its competing phases.", "r²SCAN can give a metal moments that are too large, or that the real one lacks, and can choose the wrong order."], "values": {"surface_energy_J_per_m2": 0.76, "work_function_eV": 3.78, "tensile_surface_stress_averaged_over_directions_N_per_m": 0.7, "outer_atoms_move_out_from_slab_middle_A": {"Mg": -0.11}, "moment_within_spheres_of_topmost_atoms_μB": {"Co": 1.71}, "their_moment_within_spheres_in_the_crystal_μB": {"Co": 1.29}}, "structure": {"cell": {"a": 12.356, "b": 8.732, "c": 5.615, "beta": 102}, "sites": [["Mg", "2a", 0, 0, 0], ["Mg", "4i", 0.2164, 0, 0.3744], ["Mg", "4i", 0.3874, 0, 0.0842], ["Mg", "8j", 0.0763, 0.2871, 0.3142], ["Mg", "8j", 0.1705, 0.1709, 0.806], ["Co", "2c", 0, 0, 0.5]], "relaxed_in": "r²SCAN", "starting_structure": "a calculated one from the Open Quantum Materials Database", "slab": {"atoms": 28, "thickness_A": 12.1, "surface_cell": {"a": 5.62, "b": 8.73, "gamma": 90.0}}}, "ground_state": {"method": "r²SCAN", "program": "dft", "energy_above_hull_meV_per_atom": 51, "magnetic_order": "antiferromagnetic"}, "run_times": {"this_property": ["The learned potential PET-OMat, first guess at the structure, which DFT may not use (28 atoms): 11 s on 4 vCPUs (AMD EPYC).", "The learned potential PET-OMat, screening and relaxations of candidate slabs, 4 runs: from 56 s (at most 96 atoms, 1 face) to 4.3 min (at most 133 atoms, 4 faces) on 16 vCPUs, summing to 10 min.", "r²SCAN relaxation in a fixed cell, 4 runs (spin-polarised, cell with vacuum): from 2.8 min (28 atoms, 35 k-points, 5 steps) to 5.7 min (56 atoms, 15 k-points, 5 steps) on 16 vCPUs (Intel Xeon), summing to 16 min.", "r²SCAN single point, 7 runs (spin-polarised): from 2.8 min (28 atoms, 420 k-points) to 5.4 min (56 atoms, 35 k-points, cell with vacuum) on 16 vCPUs (Intel Xeon), summing to 30 min.", "Together these used 15 vCPU-hours.", "These runs were for 4 cuts of its faces together."]}}